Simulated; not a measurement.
{"formula": "GdAg2In", "space_group": "Fm-3m", "property": "plasma frequency and Fermi velocity", "method": {"name": "r²SCAN", "program": "The DFT code and BoltzTraP2 26.3.1", "known_error": "In our tests on 28 metals, its plasma frequencies missed the measured ones by 13% in the median and were mostly too high, most of all in the magnets Fe and FeSn, at 1.7 and 2.6 times the measured."}, "notes": ["BoltzTraP2 interpolated the bands from 826 irreducible k-points. The sums over the Fermi surface are at 300 K, without spin–orbit coupling. The plasma frequency is Drude's, unscreened. All electrons are taken to have one mean free path λ, which isn't calculated. Correlations that make electrons heavier are left out.", "These are the figures of the magnetic order that is given, and can change much with that order.", "The remaining notes are on the crystal's structure and ground state.", "r²SCAN can choose the wrong magnetic order in a metal."], "structure": {"cell": {"a": 6.994}, "sites": [["Gd", "4a", 0, 0, 0], ["Ag", "8c", 0.25, 0.25, 0.25], ["In", "4b", 0.5, 0.5, 0.5]], "relaxed_in": "r²SCAN", "starting_structure": "a measured one from the Crystallography Open Database"}, "values": {"plasma_frequency_eV": 4.46, "rms_fermi_velocity_1e5_m_per_s": 6.85, "resistivity_times_mean_free_path_1e-16_ohm_m2": 18.1}, "ground_state": {"method": "r²SCAN", "program": "dft", "energy_above_hull_meV_per_atom": 0, "magnetic_order": "antiferromagnetic"}, "notes_on_the_results": {"notes": ["On their own k-mesh, these sums have 0.35 states per eV and atom at the Fermi level."]}, "run_times": {"this_property": ["r²SCAN single point with band energies, 8 runs (8 atoms, 1,372 k-points, spin-polarised): from 17 s (bands at 58 k-points) to 38 s (bands at 413 k-points) on 16 vCPUs (AMD EPYC), summing to 4.0 min.", "BoltzTraP2, band interpolation and Boltzmann transport, 4 runs (8 atoms, 12 bands): from 13 s (132 irreducible k-points) to 18 s (826 irreducible k-points) on 4 vCPUs (AMD EPYC), summing to 64 s.", "Together these used 69 vCPU-minutes."]}}